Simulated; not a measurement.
{"series": "Reduction of Cr(VI) with 2 × chloride, at a net charge of q, to Cr(III), with a proton for each electron", "what_changes": "the net charge q, by protons", "about": "These values are gathered from the members' own records, and the series may have further members that aren't given here. A pair of members is compared in the methods that have both. The methods disagree on it if two put it in opposite orders, each by more than any stated margin, and it's otherwise too close to tell if one is within that margin. Signs are counted likewise. A percentage is null where the mean size is within the margin. Agreement between methods doesn't show that they're right.", "quantities": [{"quantity": "standard potential against the hydrogen electrode, in V, with 12 outer waters", "methods_and_checks": ["Single points in def2-TZVPD and SMD water, with any CCSD(T) in a local approximation (DLPNO) and near its basis limit, on B3LYP-D4's structures and vibrations of the lowest forms that a learned potential proposed, at 25 °C. Any CCSD(T) has ωB97M-V's outer waters. All methods share their arrangements, which scatter by about 6 kJ/mol a solute, so small differences between members may be chance. Against 76 potentials that were measured, or follow from measured constants, ωB97M-V's values with 12 outer waters were 0.20 V off on average (34% of their mean size), with a mean error of +0.12. The other methods' average misses were: PBE0-D3(BJ) 0.19, r²SCAN-D4 0.31, CCSD(T) 0.08 (on 12). Between like-charged cases that differ only in the ion or the ligand, the 104 changes were off by 35% of their measured mean size, and 96% of the 83 of 0.2 V or more had the right sign. Within one oxidation state, the 46 changes were off by 14% of their measured mean size, and 100% of the 35 of 0.2 V or more had the right sign. The check of ωB97M-V, whose marks were 0.3 V, 50% and 85%, was passed."], "members": [{"member": "q = 0", "note": "[CrO₂Cl₂(H₂O)₂] + 3 H⁺ + 3 e⁻ ⇌ [CrCl₂(OH)(H₂O)₃].", "ωB97M-V": 1.9, "PBE0-D3(BJ)": 1.8, "r²SCAN-D4": 1.26}, {"member": "q = −1", "note": "[CrO₂Cl₂(OH)]⁻ + H₂O + 3 H⁺ + 3 e⁻ ⇌ [CrCl₂(OH)₂(H₂O)₂]⁻. Its record lists a doubt.", "ωB97M-V": 1.78, "PBE0-D3(BJ)": 1.62, "r²SCAN-D4": 1.1}], "agreement": {"margin": 0.05, "all methods": {"on_each_member's_sign": {"agree": 2, "disagree": 0}, "on_each_pair's_order": {"agree": 1, "disagree": 0}}, "PBE0-D3(BJ) against ωB97M-V": {"on_each_member's_sign": {"agree": 2, "disagree": 0}, "on_each_pair's_order": {"agree": 1, "disagree": 0}, "mean_difference": -0.13, "mean_absolute_difference_as_percent_of_the_mean_size": 7.1, "mean_absolute_difference_in_changes_between_members_as_percent_of_their_mean_size": 50.0}, "r²SCAN-D4 against ωB97M-V": {"on_each_member's_sign": {"agree": 2, "disagree": 0}, "on_each_pair's_order": {"agree": 1, "disagree": 0}, "mean_difference": -0.66, "mean_absolute_difference_as_percent_of_the_mean_size": 35.9, "mean_absolute_difference_in_changes_between_members_as_percent_of_their_mean_size": 33.3}}}, {"quantity": "standard potential against the hydrogen electrode, in V, with no outer waters", "methods_and_checks": ["Single points in def2-TZVPD and SMD water, with any CCSD(T) in a local approximation (DLPNO) and near its basis limit, on B3LYP-D4's structures and vibrations of the lowest forms that a learned potential proposed, at 25 °C. Each species' form was chosen by ωB97M-V, allowing for outer waters, and so needn't be its lowest without them, or in another method. Against 76 potentials that were measured, or follow from measured constants, ωB97M-V's values with no outer waters were 0.47 V off on average (83% of their mean size), with a mean error of +0.43. The other methods' average misses were: PBE0-D3(BJ) 0.36, r²SCAN-D4 0.27, LC-ωPBE-D3(BJ) 0.44, CCSD(T) 0.29 (on 12). Between like-charged cases that differ only in the ion or the ligand, the 104 changes were off by 29% of their measured mean size, and 99% of the 83 of 0.2 V or more had the right sign. Within one oxidation state, the 46 changes were off by 18% of their measured mean size, and 100% of the 35 of 0.2 V or more had the right sign. The check of ωB97M-V, whose marks were 0.3 V, 50% and 85%, was missed."], "members": [{"member": "q = 0", "note": "[CrO₂Cl₂(H₂O)₂] + 3 H⁺ + 3 e⁻ ⇌ [CrCl₂(OH)(H₂O)₃].", "ωB97M-V": 1.79, "PBE0-D3(BJ)": 1.66, "r²SCAN-D4": 1.12, "LC-ωPBE-D3(BJ)": 1.72}, {"member": "q = −1", "note": "[CrO₂Cl₂(OH)]⁻ + H₂O + 3 H⁺ + 3 e⁻ ⇌ [CrCl₂(OH)₂(H₂O)₂]⁻. Its record lists a doubt.", "ωB97M-V": 1.58, "PBE0-D3(BJ)": 1.43, "r²SCAN-D4": 0.91, "LC-ωPBE-D3(BJ)": 1.51}, {"member": "q = −2", "note": "[CrO₃Cl₂]²⁻ + H₂O + 3 H⁺ + 3 e⁻ ⇌ [CrCl₂(OH)₃(H₂O)]²⁻.", "ωB97M-V": 1.41, "PBE0-D3(BJ)": 1.23, "r²SCAN-D4": 0.71, "LC-ωPBE-D3(BJ)": 1.33}], "agreement": {"margin": 0.05, "all methods": {"on_each_member's_sign": {"agree": 3, "disagree": 0}, "on_each_pair's_order": {"agree": 3, "disagree": 0}}, "PBE0-D3(BJ) against ωB97M-V": {"on_each_member's_sign": {"agree": 3, "disagree": 0}, "on_each_pair's_order": {"agree": 3, "disagree": 0}, "mean_difference": -0.153, "mean_absolute_difference_as_percent_of_the_mean_size": 9.6, "mean_absolute_difference_in_changes_between_members_as_percent_of_their_mean_size": 13.2}, "r²SCAN-D4 against ωB97M-V": {"on_each_member's_sign": {"agree": 3, "disagree": 0}, "on_each_pair's_order": {"agree": 3, "disagree": 0}, "mean_difference": -0.68, "mean_absolute_difference_as_percent_of_the_mean_size": 42.7, "mean_absolute_difference_in_changes_between_members_as_percent_of_their_mean_size": 7.9}, "LC-ωPBE-D3(BJ) against ωB97M-V": {"on_each_member's_sign": {"agree": 3, "disagree": 0}, "on_each_pair's_order": {"agree": 3, "disagree": 0}, "mean_difference": -0.0733, "mean_absolute_difference_as_percent_of_the_mean_size": 4.6, "mean_absolute_difference_in_changes_between_members_as_percent_of_their_mean_size": 2.6}}}]}